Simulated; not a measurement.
{"formula": "Zr6FeS2", "space_group": "Pnnm", "property": "magnetic ground state among collinear orders", "method": {"name": "r²SCAN", "program": "dft", "known_error": "On metals of V to Ni other than oxides and halides in our tests, it told rightly whether a magnet has a net moment or is an antiferromagnet in 82 of 96, made strong magnets' net moments 14% too large on average, and gave moments to 13 of 22 that have no magnetic order. Its competing phases and elements may have used any of our builds. Put on one zero, their energies agreed within 0.13 meV per atom in nine of ten, but about one magnetic run in fifty ended in another state."}, "notes": ["The moments are spins alone, and a site's is that within a sphere whose radius is about 0.4 of its atom's shortest bond.", "A label such as Zr2 counts that element's sites, in the structure's order.", "Plain r²SCAN's moments in the antiferromagnetic metals that we tested were about right where the measured ones are large, but 1 to 2 μB too high where those are about 2 μB or less. Plain r²SCAN also gives moments, small or large, to many metals that have no magnetic order."], "caution": "Some of these results are doubtful; see the notes after them.", "structure": {"cell": {"a": 12.729, "b": 15.611, "c": 3.471}, "sites": [["Zr", "4g", 0.0243, 0.1062, 0], ["Zr", "4g", 0.0891, 0.5785, 0], ["Zr", "4g", 0.3069, 0.7081, 0], ["Zr", "4g", 0.3351, 0.4812, 0], ["Zr", "4g", 0.3806, 0.9137, 0], ["Zr", "4g", 0.4108, 0.249, 0], ["Fe", "4g", 0.2566, 0.0913, 0], ["S", "4g", 0.0613, 0.2888, 0], ["S", "4g", 0.188, 0.8491, 0]], "relaxed_in": "r²SCAN", "starting_structure": "a calculated one from the Materials Project"}, "values": {"magnetic_order": "antiferromagnetic", "kind_of_order_is_decided_in_this_method": true, "net_moment_μB_per_formula_unit": 0.0, "site_moments_μB": {"Zr2": [0.15, -0.15], "Zr3": [0.16, -0.16], "Zr4": [0.12, -0.12], "Fe": [2.07, -2.07]}, "list_of_orders": [{"order": "the ground state's order (spins opposed in none of the Fe–Fe pairs at 3.47 Å, all at 6.80 Å, all at 7.18 Å and none at 7.99 Å)", "energy_meV_per_magnetic_atom": -11.4}, {"order": "spins opposed in none of the Fe–Fe pairs at 3.47 Å, all at 6.80 Å, none at 7.18 Å and half at 7.99 Å", "energy_meV_per_magnetic_atom": -8.0}, {"order": "spins opposed in none of the Fe–Fe pairs at 3.47 Å, all at 6.80 Å, all at 7.18 Å and half at 7.99 Å", "energy_meV_per_magnetic_atom": -7.7}, {"order": "spins opposed in none of the Fe–Fe pairs at 3.47 Å, none at 6.80 Å, all at 7.18 Å and half at 7.99 Å", "energy_meV_per_magnetic_atom": -6.5}, {"order": "parallel spins", "energy_meV_per_magnetic_atom": 0}, {"order": "spins opposed in all of the Fe–Fe pairs at 3.47 Å, none at 6.80 Å, none at 7.18 Å and half at 7.99 Å", "energy_meV_per_magnetic_atom": 83}]}, "ground_state": {"method": "r²SCAN", "program": "dft", "energy_above_hull_meV_per_atom": 13}, "notes_on_the_results": {"notes": ["By their coarse meshes of k-points, the list's energies can be several meV off.", "Spins are parallel out to 3.47 Å, and opposed in all of the Fe–Fe pairs at 6.82 Å and in none at 6.94 Å. The spins form alternating (100) layers, 6.4 Å apart.", "This is the lowest state found from 19 collinear starts. The list's distances and energies, per Fe, are from rougher runs with fewer k-points, on the structure relaxed from parallel spins. With the two compared states relaxed and with the full k-points, this state lies 14.9 meV per Fe below parallel spins. The list leaves out further states, from −6.5 up."]}}